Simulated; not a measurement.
{"formula": "Sc2Zn6Ge3", "space_group": "P-62m", "property": "relaxed structure and formation energy", "method": {"name": "r²SCAN", "program": "dft", "known_error": "On alloys and other crystals with few anions or none in our tests, it missed measured formation enthalpies by 0.05 eV per atom and volumes by 1.5% on average. Its competing phases and elements may have used any of our builds. Put on one zero, their energies agreed within 0.13 meV per atom in nine of ten, but about one magnetic run in fifty ended in another state."}, "notes": ["A learned potential took the relaxation's first steps, and DFT finished it. No distortion of lower symmetry was looked for, except any that an order of spins or orbitals brings, so the crystal may be unstable against one.", "The hull is built from a list of measured and predicted phases of these elements, in the same method. Most of those were relaxed by a learned potential and then loosely by DFT, which in a few left the potential's cell as it was.", "In our tests the cohesive energies of 22 transition metals missed by 0.4 eV per atom on average, and a compound carries its elements' errors in proportion.", "The states at the Fermi level are averaged over about 0.1 eV.", "A label such as Zn1 counts that element's sites, in the structure's order.", "The formation energy is relative to hcp Sc (ferromagnetic in r²SCAN, unlike the real metal; the moments lower that metal by about 40 meV per Sc atom), hcp Zn and diamond Ge.", "Our list of phases has no other structure of this formula, so none was compared."], "structure": {"cell": {"a": 7.416, "c": 3.88}, "sites": [["Sc", "2c", "1/3", "2/3", 0], ["Zn", "3f", 0.1933, 0, 0], ["Zn", "3g", 0.7187, 0, 0.5], ["Ge", "3g", 0.3952, 0, 0.5]], "relaxed_in": "r²SCAN", "before_relaxation": {"source": "a calculated one from the Alexandria database", "space_group": "P-62m", "cell": {"a": 7.485, "c": 3.926}, "sites": [["Sc", "2c", "1/3", "2/3", 0], ["Zn", "3f", 0.1949, 0, 0], ["Zn", "3g", 0.7219, 0, 0.5], ["Ge", "3g", 0.3983, 0, 0.5]]}}, "values": {"formation_energy_eV_per_atom": -0.297, "energy_above_hull_meV_per_atom": 52, "cohesive_energy_eV_per_atom": 2.89, "band_gap_eV": 0.0, "states_at_fermi_level_per_eV_per_atom": 0.18, "unenhanced_sommerfeld_coefficient_mJ_per_K2_per_mol_of_atoms": 0.43, "density_g_per_cm3": 6.29, "volume_Å3_per_atom": 16.8, "magnetic_order": "none", "dimensions_of_bonding": 3, "is_polar": false, "nearest_neighbours_Å": {"Zn–Ge": 2.4, "Sc–Ge": 2.99}, "neighbours": {"Sc": "6 Ge at 2.99 Å and 9 Zn (3 at 3.12 and 6 at 3.31 Å)", "Zn1": "2 Ge at 2.45 Å, 6 Zn (2 at 2.48 and 4 at 2.68 Å) and 2 Sc at 3.12 Å", "Zn2": "3 Ge (1 at 2.40 and 2 at 2.61 Å), 4 Zn at 2.68 Å and 4 Sc at 3.31 Å", "Ge": "5 Zn (1 at 2.40, 2 at 2.45 and 2 at 2.61 Å) and 4 Sc at 2.99 Å"}, "shortest_distances_of_other_pairs_Å": {"Sc–Sc": 3.88, "Ge–Ge": 3.88}, "lowest_mixture_of_other_formulas": [{"formula": "ScZnGe", "space_group": "P6_3/mmc", "share_of_atoms": 0.446, "formation_energy_eV_per_atom": -0.625, "structure_is_by_analogy": true}, {"formula": "ScZn12", "space_group": "I4/mmm", "share_of_atoms": 0.43, "formation_energy_eV_per_atom": -0.163, "structure_is_from": "the Materials Project"}, {"formula": "Ge", "share_of_atoms": 0.124}], "energy_above_that_mixture_meV_per_atom": 52}, "notes_on_the_results": {"notes": ["No lower state came from starting with parallel spins.", "Its electrons could fill whole bands, but these overlap the next by at least 1.20 eV."]}, "run_times": {"relaxation_and_ground_state": ["The learned potential PET-MAD, first guess at the structure, which DFT may not use (11 atoms): 11 s on 4 vCPUs (Intel Xeon).", "r²SCAN single point, 5 runs (11 atoms): from 10 s (225 k-points, light settings) to 18 s (637 k-points) on 4 vCPUs (AMD EPYC), summing to 69 s.", "r²SCAN relaxation (11 atoms, 250 k-points, 5 steps): 10 s on 16 vCPUs (AMD EPYC).", "r²SCAN single point with band energies (11 atoms, 270 k-points, bands at 128 k-points): 10 s on 16 vCPUs (AMD EPYC).", "Together these used 11 vCPU-minutes."]}}